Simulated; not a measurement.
{"material": "amorphous SiO₂/largely crystalline HfO₂ with an oxide layer of 75% Li and 25% V", "family": "dipole layers between amorphous silica and largely crystalline hafnia", "design": {"dopant": "V", "codopant": "Li", "share": 75}, "added_cations_1e14_per_cm2": {"Li": 5.44, "V": 1.81}, "method": "Learned potentials made this structure. NEP89 quenched the two films, and PET-MAD relaxed them, and then, with every mass set to 25 u, melted the middle of the stack at 5000 K, held it at 3200 K for 4.5 ps, cooled it to 1400 K in 9 ps and then to 100 K, and relaxed it. r²SCAN at 500 eV (PAW, Γ point, dipole correction) then relaxed it for up to 12 steps, towards 0.12 eV/Å. Atoms tagged 0 stayed where the potentials put them, and those tagged 2 moved as one body. The undoped stacks' and crystalline oxides' values were calculated beforehand in the DFT code, with the same PAW files. A threshold shift is the vacuum step of a blank, which is the same stack with a layer of HfO₂, less this stack's.", "check_against_measurements": "This method missed its check: for six elements, differences between mean shifts were 0.32 V off, where 0.25 was allowed and predicting no change gives 0.44. That supports a large change's direction, and not its size. The other quantities are unchecked. No measured shift was compared for Li. No measured shift was compared for V.", "limits": "There is no silicon channel, gate metal or fixed charge, and the layer was put at the interface by hand. The potentials have no explicit long-range electrostatics. PET-MAD's energies favour large dipoles more than r²SCAN's do, so it probably exaggerates differences between layers. The slab's free faces can set its gap. The melt's height is fixed by an assumed volume for each oxide, which the added thickness mostly repeats.", "note": "This is one small glass. Its step scatters from glass to glass by 0.6 to 1.2 V, depending on the layer, so only the mean of many is a prediction. A state's shares are as the DFT code divides it among the atoms, and another division would give other shares.", "zero_of_the_shifts": "The blank only adds HfO₂ to HfO₂, which should shift nothing, yet its vacuum step lies 0.26 ± 0.05 V from that of the stack with no layer, for an unknown cause. So the zero of these shifts is unsure by about that much, and those from the blank were mostly more negative than the measured ones.", "threshold_shift_of_all_cells_V": {"mean": -0.813, "standard_error": 0.087, "cells": 126, "mean_from_the_stack_with_no_layer": -0.547}, "r2SCAN": {"vacuum_step_hafnia_less_silica_eV": -0.46, "slab_gap_eV": 2.636, "highest_filled_state_shares": {"Si": 0.0, "O": 0.95, "Hf": 0.05, "Li": 0.0, "V": 0.0}, "lowest_empty_state_shares": {"Si": 0.0, "O": 0.27, "Hf": 0.05, "Li": 0.0, "V": 0.68}, "threshold_shift_V": -0.913, "largest_force_left_eV_per_angstrom": 0.103, "dopants": {"Li": {"effective_coordination_number": 3.15, "oxygen_bond_angstrom": 1.994, "share_of_its_oxygens_on_Si": 0.5, "share_of_its_oxygens_on_Hf": 0.5}, "V": {"effective_coordination_number": 3.59, "oxygen_bond_angstrom": 1.719, "share_of_its_oxygens_on_Si": 0.0, "share_of_its_oxygens_on_Hf": 0.78}}, "Si_O_Si_bridges": 45, "oxygens_on_one_Si": 6, "O_O_bonds": 0}, "structure_from_the_learned_potentials": {"cell_angstrom": [10.5, 10.5, 28.0], "elements": "Si Si Si O Si O Si O O O O Si Si Si Si O O Si O Si Si O O Si O Si O O Si O O Si O Si O Si Si O Si Si Si O O O O O O O O Si O O O O Si O O O O O O O O O O O O O O O O O O Hf Hf O O O O O O O O O Hf O O O O O O O O Hf O O O Hf O Hf O O Hf O Hf Hf Hf O O O Hf O O Hf Hf O O Hf O O Hf Hf O O O Hf Hf O O Hf Hf O Hf O O O O Hf Hf O O Hf O O Li O O O Li O O V O Li Li Li Li V O O", "tags": "1011110001110111010111011010011010000100011100000101010010010000010101112111121121112221222121112212112211222222221122221121211112112121121212211111111111111111", "positions_angstrom": [[3.004, 7.253, 11.264], [4.583, 10.281, 6.175], [5.48, 5.994, 11.062], [0.599, 0.363, 11.243], [9.542, 8.228, 12.33], [8.386, 3.996, 10.169], [7.96, 3.932, 8.561], [3.571, 0.845, 5.417], [2.392, 4.998, 7.679], [2.05, 3.498, 12.832], [5.947, 6.844, 9.723], [9.102, 5.368, 13.519], [2.43, 1.911, 5.934], [3.182, 2.258, 12.923], [4.997, 3.039, 10.552], [3.95, 2.235, 11.494], [4.439, 0.126, 7.778], [1.522, 5.05, 13.019], [9.932, 1.533, 7.433], [7.974, 3.265, 11.601], [9.45, 0.522, 11.274], [4.493, 7.043, 11.84], [4.771, 2.489, 8.956], [1.708, 9.988, 10.385], [4.689, 4.619, 10.554], [3.667, 1.329, 8.58], [3.095, 6.713, 9.743], [2.744, 3.464, 5.506], [8.448, 7.494, 6.732], [8.7, 6.943, 13.066], [2.497, 0.897, 13.4], [3.612, 7.319, 6.462], [2.09, 6.2, 12.071], [7.721, 10.218, 5.994], [0.664, 5.128, 5.813], [2.115, 6.365, 8.511], [6.062, 6.389, 8.201], [8.945, 1.945, 11.906], [2.249, 4.91, 6.054], [8.604, 1.15, 8.287], [9.87, 1.815, 5.83], [10.455, 5.004, 12.705], [0.791, 9.099, 9.362], [8.187, 4.057, 13.042], [9.361, 3.34, 5.492], [0.924, 1.578, 5.365], [7.606, 2.42, 8.102], [9.434, 7.773, 8.01], [8.337, 8.736, 5.691], [10.333, 7.782, 9.327], [4.711, 6.505, 7.34], [6.45, 2.713, 11.294], [7.852, 10.403, 7.606], [8.821, 9.714, 12.008], [9.651, 4.77, 6.236], [9.295, 4.494, 7.808], [0.654, 6.396, 9.172], [6.132, 10.405, 5.648], [3.072, 6.178, 5.406], [9.361, 5.46, 15.108], [4.128, 8.732, 5.876], [7.008, 7.414, 7.426], [8.808, 6.131, 5.901], [6.715, 4.896, 8.19], [2.352, 7.602, 7.472], [0.354, 8.449, 13.129], [8.712, 0.802, 5.25], [2.5, 8.834, 11.302], [2.51, 1.845, 7.561], [8.948, 0.655, 9.75], [6.762, 5.581, 11.824], [1.843, 5.328, 14.605], [8.601, 1.768, 22.676], [0.519, 8.74, 17.52], [8.304, 10.47, 18.726], [4.456, 5.002, 18.954], [4.4, 0.146, 16.939], [8.571, 3.518, 20.722], [2.974, 7.926, 14.352], [1.878, 1.777, 18.469], [0.916, 8.754, 22.75], [4.547, 9.087, 19.093], [6.809, 3.582, 17.035], [9.748, 3.432, 17.044], [4.726, 5.256, 21.206], [8.605, 8.76, 22.686], [8.568, 0.007, 20.73], [9.456, 7.226, 17.052], [5.845, 3.509, 20.91], [3.355, 1.76, 22.688], [8.574, 7.018, 20.721], [4.46, 1.774, 19.036], [0.601, 7.012, 20.921], [3.125, 3.391, 18.664], [1.4, 7.079, 16.568], [1.896, 4.434, 17.318], [3.357, 8.751, 22.676], [7.315, 7.009, 22.303], [9.504, 10.385, 17.071], [9.981, 5.264, 21.208], [7.227, 5.24, 18.834], [6.832, 1.48, 15.279], [7.31, 3.514, 22.302], [3.322, 6.99, 20.728], [8.196, 7.027, 18.645], [3.034, 10.47, 18.561], [9.981, 8.759, 21.219], [3.316, 0.013, 20.732], [3.316, 3.5, 20.723], [3.355, 5.247, 22.682], [9.982, 1.762, 21.215], [0.914, 1.762, 22.745], [0.912, 5.262, 22.74], [7.313, 0.011, 22.31], [5.618, 8.864, 17.509], [9.782, 5.32, 18.824], [0.593, 3.512, 20.924], [2.066, 0.007, 22.32], [6.166, 8.757, 22.734], [0.594, 0.009, 20.936], [8.354, 3.489, 18.56], [5.643, 5.182, 17.398], [6.16, 5.26, 22.732], [4.178, 2.855, 14.105], [8.602, 5.268, 22.673], [0.039, 5.372, 16.87], [5.81, 1.703, 17.22], [9.635, 1.273, 15.087], [7.183, 1.75, 18.726], [2.065, 7.003, 22.313], [2.948, 3.815, 15.486], [1.832, 8.929, 18.894], [4.724, 1.761, 21.212], [9.676, 8.786, 19.101], [6.162, 1.766, 22.735], [9.702, 1.693, 18.995], [6.516, 7.02, 17.144], [4.733, 8.755, 21.21], [0.336, 1.606, 17.051], [5.84, 0.01, 20.926], [3.954, 7.944, 16.724], [2.065, 3.508, 22.311], [5.847, 7.006, 20.912], [4.274, 3.186, 16.927], [0.709, 1.649, 13.972], [7.15, 8.747, 18.938], [2.798, 0.502, 9.731], [9.516, 7.625, 10.732], [6.148, 2.755, 14.068], [1.564, 10.345, 16.774], [6.983, 10.374, 17.071], [8.23, 0.382, 15.527], [1.632, 2.328, 15.622], [8.093, 6.301, 10.868], [2.811, 0.551, 15.413], [1.95, 9.33, 13.237], [8.799, 7.512, 15.166], [3.02, 7.024, 15.689], [8.153, 9.458, 14.756], [4.19, 5.556, 15.811]]}, "structure_after_r2SCAN": {"cell_angstrom": [10.5, 10.5, 28.0], "elements": "Si Si Si O Si O Si O O O O Si Si Si Si O O Si O Si Si O O Si O Si O O Si O O Si O Si O Si Si O Si Si Si O O O O O O O O Si O O O O Si O O O O O O O O O O O O O O O O O O Hf Hf O O O O O O O O O Hf O O O O O O O O Hf O O O Hf O Hf O O Hf O Hf Hf Hf O O O Hf O O Hf Hf O O Hf O O Hf Hf O O O Hf Hf O O Hf Hf O Hf O O O O Hf Hf O O Hf O O Li O O O Li O O V O Li Li Li Li V O O", "tags": "1011110001110111010111011010011010000100011100000101010010010000010101112111121121112221222121112212112211222222221122221121211112112121121212211111111111111111", "positions_angstrom": [[2.973, 7.34, 11.224], [4.583, 10.281, 6.175], [5.425, 6.037, 11.046], [0.578, 0.412, 11.222], [9.489, 8.326, 12.278], [8.363, 4.025, 10.16], [7.96, 3.932, 8.561], [3.571, 0.845, 5.417], [2.392, 4.998, 7.679], [1.949, 3.697, 12.739], [5.969, 6.871, 9.722], [8.962, 5.517, 13.433], [2.43, 1.911, 5.934], [3.108, 2.476, 12.866], [4.973, 3.095, 10.519], [3.873, 2.366, 11.443], [4.439, 0.126, 7.778], [1.369, 5.23, 12.914], [9.932, 1.533, 7.433], [7.943, 3.313, 11.59], [9.435, 0.589, 11.268], [4.44, 7.077, 11.826], [4.771, 2.489, 8.956], [1.682, 10.043, 10.357], [4.676, 4.676, 10.473], [3.667, 1.329, 8.58], [3.112, 6.771, 9.71], [2.744, 3.464, 5.506], [8.448, 7.494, 6.732], [8.554, 7.092, 12.95], [2.421, 1.123, 13.355], [3.612, 7.319, 6.462], [1.958, 6.331, 11.935], [7.721, 10.218, 5.994], [0.664, 5.128, 5.813], [2.115, 6.365, 8.511], [6.062, 6.389, 8.201], [8.928, 2.012, 11.886], [2.249, 4.91, 6.054], [8.604, 1.15, 8.287], [9.87, 1.815, 5.83], [10.303, 5.17, 12.588], [0.786, 9.144, 9.324], [8.116, 4.129, 13.021], [9.361, 3.34, 5.492], [0.924, 1.578, 5.365], [7.606, 2.42, 8.102], [9.434, 7.773, 8.01], [8.337, 8.736, 5.691], [10.344, 7.816, 9.312], [4.711, 6.505, 7.34], [6.411, 2.776, 11.283], [7.852, 10.403, 7.606], [8.766, 9.791, 11.961], [9.651, 4.77, 6.236], [9.295, 4.494, 7.808], [0.661, 6.423, 9.18], [6.132, 10.405, 5.648], [3.072, 6.178, 5.406], [9.211, 5.701, 15.0], [4.128, 8.732, 5.876], [7.008, 7.414, 7.426], [8.808, 6.131, 5.901], [6.715, 4.896, 8.19], [2.352, 7.602, 7.472], [0.287, 8.536, 13.097], [8.712, 0.802, 5.25], [2.492, 8.916, 11.262], [2.51, 1.845, 7.561], [8.944, 0.686, 9.746], [6.681, 5.63, 11.852], [1.668, 5.596, 14.474], [8.477, 2.179, 22.481], [0.421, 9.113, 17.322], [8.187, 10.858, 18.543], [4.352, 5.408, 18.762], [4.283, 0.559, 16.742], [8.446, 3.93, 20.526], [2.901, 8.16, 14.115], [1.781, 2.165, 18.288], [0.792, 9.165, 22.554], [4.437, 9.491, 18.886], [6.724, 3.982, 16.83], [9.671, 3.802, 16.885], [4.601, 5.668, 21.011], [8.48, 9.172, 22.49], [8.444, 0.419, 20.534], [9.347, 7.593, 16.841], [5.721, 3.921, 20.714], [3.231, 2.172, 22.493], [8.45, 7.43, 20.525], [4.36, 2.175, 18.849], [0.476, 7.424, 20.725], [3.036, 3.781, 18.49], [1.324, 7.439, 16.4], [1.808, 4.804, 17.15], [3.232, 9.163, 22.481], [7.19, 7.421, 22.107], [9.393, 10.782, 16.892], [9.857, 5.676, 21.012], [7.123, 5.64, 18.639], [6.765, 1.858, 15.104], [7.185, 3.925, 22.107], [3.198, 7.401, 20.533], [8.088, 7.43, 18.448], [2.916, 10.854, 18.375], [9.857, 9.171, 21.024], [3.191, 0.424, 20.536], [3.192, 3.912, 20.527], [3.23, 5.659, 22.487], [9.857, 2.173, 21.019], [0.79, 2.174, 22.549], [0.787, 5.673, 22.545], [7.188, 0.423, 22.115], [5.512, 9.266, 17.312], [9.682, 5.715, 18.642], [0.469, 3.923, 20.728], [1.942, 0.419, 22.124], [6.041, 9.169, 22.538], [0.47, 0.42, 20.741], [8.25, 3.886, 18.37], [5.556, 5.572, 17.226], [6.036, 5.672, 22.536], [4.113, 3.149, 13.988], [8.477, 5.68, 22.478], [-0.042, 5.738, 16.707], [5.718, 2.104, 17.033], [9.556, 1.602, 14.897], [7.08, 2.154, 18.532], [1.94, 7.415, 22.118], [2.856, 4.149, 15.335], [1.715, 9.31, 18.703], [4.6, 2.173, 21.016], [9.557, 9.172, 18.893], [6.038, 2.178, 22.54], [9.592, 2.084, 18.812], [6.415, 7.415, 16.93], [4.608, 9.167, 21.014], [0.239, 1.985, 16.9], [5.716, 0.422, 20.73], [3.851, 8.368, 16.499], [1.941, 3.919, 22.115], [5.722, 7.417, 20.716], [4.198, 3.594, 16.76], [0.664, 1.946, 13.882], [7.03, 9.136, 18.744], [2.785, 0.545, 9.727], [9.5, 7.704, 10.695], [6.102, 3.154, 13.915], [1.454, 10.712, 16.592], [6.872, 10.772, 16.892], [8.141, 0.735, 15.356], [1.546, 2.681, 15.472], [7.955, 6.51, 10.892], [2.769, 0.865, 15.315], [1.856, 9.522, 13.19], [8.512, 7.77, 15.061], [2.935, 7.369, 15.524], [8.026, 9.794, 14.615], [4.071, 5.931, 15.64]]}, "run_times": ["melt and quench of 2 cells with the learned potential PET-MAD, 64 runs (160 atoms): 2,052 to 5,844 s each on 4 vCPUs (AMD EPYC, Intel Xeon).", "r²SCAN relaxation, 127 runs (160 atoms): 99 to 671 s each on 16 vCPUs (AMD EPYC, Intel Xeon).", "HSE06 single point, 4 runs (160 atoms): 463 to 882 s each on 16 vCPUs (AMD EPYC, Intel Xeon)."]}